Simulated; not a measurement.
{"material": "Rh(001) on TiO₂(101) (anatase structure)", "family": "metal films on oxides and halides", "design": {"metal": "Rh(001)", "substrate": "anatase(101)"}, "interface": "Rh(001) on TiO₂(101) (anatase structure)", "metal_structure": "fcc", "model": "A clean film on a clean face, at 0 K. It is strained to a common cell with at least six of its atoms to a layer, and never to a smaller one or a multiple of that, even where the two lattices match, so it usually meets the face at many different sites. The work of adhesion is the work to part them, or twice the metal's surface energy if that is less. The contact angle follows from it by the Young–Dupré equation.", "method": "r²SCAN+rVV10 with PAW at 450 eV, in the DFT code. The learned potential PET-MAD searched for the face's reconstruction and the film's placing, and DFT relaxed the lowest that it found, with the ceramic's lower half held and the film's outer layers rigid. There is no dipole correction. Each material's crystal and surface energy, and an insulator's band edges, were calculated once beforehand, and aren't among this design's timed runs.", "check_against_measurements": {"summary": "The work of adhesion was compared with published wetting, mostly read at second hand (Harding 1970, Ogino 1973, Li 1992, Gladkikh 2015, and others). Nearly all is of liquid drops, whose works were divided by 0.78, the median ratio of the liquids' measured tensions to the calculated surface energies. On 46 pairs, changes were 0.73 J/m² off, against 0.84 for predicting none, but changes of substrate alone were no better than predicting none, and Fe, Co and Ni on silica came out about 1 J/m² too low. So the least change is supported only for a change of metal. A single contact angle, fitted to all pairs, does better, at 0.60. Pairs that reacted in the laboratory were left out, though some are allowed here, such as Ti on MgO. The angle was not scored, and the height and the barrier are unchecked. Three pairs that were found later, on Y₂O₃ and BaTiO₃, were missed by 0.4 to 0.6 J/m², and leave those figures nearly as they are. Only 16 of the listed crystals were compared, so the rest are unchecked, as are films of Sb, Bi and compounds.", "properties": {"work of adhesion": {"bar": "missed, with an error in a change of 0.73 J/m² where at most 0.45 was allowed, and 73% of signs right where 80% were needed", "least_change_taken_as_resolved": "0.8 J/m²"}}, "failed": {"a work of adhesion's change between two substrates": "an error in a change of 0.68 J/m², against a bar of 0.45 and 0.60 for predicting no change"}}, "warnings": ["A barrier below about 1 eV may be no barrier at all, since r²SCAN's Fermi level stops near its own conduction edge, which lies up to 0.8 eV below HSE06's.", "There is no Hubbard U, and no spin unless the metal is a magnet, so electrons that pass to the oxide's cations are poorly described."], "work_of_adhesion_J_per_m2": 1.44, "work_to_part_J_per_m2": 1.44, "work_to_part_before_sides_relax_J_per_m2": 2.04, "work_to_part_by_PET_MAD_J_per_m2": 0.79, "given_back_as_sides_relax_J_per_m2": {"film": 0.08, "ceramic": 0.52}, "contact_angle_degrees": 122, "metal_surface_energy_J_per_m2": 3.08, "ceramic_surface_energy_mean_of_both_faces_J_per_m2": 0.91, "first_layer_above_highest_ceramic_atom_angstrom": 1.71, "first_layer_to_nearest_ceramic_atom": {"Rh–O": {"least_angstrom": 1.98, "mean_angstrom": 2.35, "film_atoms": 8, "film_atoms_near_the_least": 6, "near_means_within_angstrom": 0.35}, "Rh–Ti": {"least_angstrom": 2.6, "mean_angstrom": 3.04, "film_atoms": 8, "film_atoms_near_the_least": 4, "near_means_within_angstrom": 0.35}}, "in_the_top_angstrom_of_a_cell_of_the_bare_face": "2 O and 1 Ti", "area_angstrom2": 58.0, "film_principal_strains": [0.0571, -0.0435], "angle_as_laid_between_film_shortest_in_plane_bond_and_face_shortest_repeat_degrees": 0.0, "k_mesh": [4, 4, 1], "electron_barrier_with_HSE06_edges_eV": 0.45, "ceramic_HSE06_gap_on_its_mesh_eV": 3.67, "barrier_range_over_the_middle_atoms_eV": 0.17, "barrier_definition": "The bulk's HSE06 conduction edge, lined up on the electrostatic potential at the slab's middle atoms, less the slab's r²SCAN+rVV10 Fermi level. The range is the span of those atoms' line-ups. That span is between single sites of a thin, relaxed slab, and isn't the mean's error. In 173 test designs the innermost atoms alone moved the mean by at most about 0.25 eV.", "bulk_HSE06_and_r2SCAN_edges_seconds_on_16_CPUs": 140, "structure_relaxed_by_PET_MAD": {"cell_angstrom": [[-6.766, -3.543, 0.0], [2.85, -7.086, 0.0], [0.0, 0.0, 27.774]], "elements": ["O", "O", "O", "Ti", "Ti", "Ti", "O", "O", "O", "O", "O", "O", "Ti", "Ti", "Ti", "O", "O", "O", "O", "O", "O", "Ti", "Ti", "Ti", "O", "O", "O", "O", "O", "O", "Ti", "Ti", "Ti", "O", "O", "O", "O", "O", "O", "Ti", "Ti", "Ti", "O", "O", "O", "O", "O", "O", "Ti", "Ti", "Ti", "O", "O", "O", "Rh", "Rh", "Rh", "Rh", "Rh", "Rh", "Rh", "Rh", "Rh", "Rh", "Rh", "Rh", "Rh", "Rh", "Rh", "Rh", "Rh", "Rh", "Rh", "Rh", "Rh", "Rh", "Rh", "Rh", "Rh", "Rh", "Rh", "Rh", "Rh", "Rh", "Rh", "Rh"], "positions_angstrom": [[-2.607, -5.076, 5.5], [-1.302, -1.533, 5.5], [-3.912, -8.618, 5.5], [-4.117, -4.518, 6.312], [0.039, -8.061, 6.312], [1.344, -4.518, 6.312], [-5.259, -6.11, 6.119], [-3.954, -2.567, 6.119], [0.202, -6.11, 6.119], [-5.957, -3.84, 6.902], [-1.802, -7.383, 6.902], [-0.496, -3.84, 6.902], [-0.19, -1.941, 6.95], [-2.801, -9.027, 6.95], [-1.495, -5.484, 6.95], [-3.273, -4.829, 7.853], [-1.968, -1.286, 7.853], [-4.579, -8.372, 7.853], [0.14, -2.063, 8.957], [-2.471, -9.149, 8.957], [-1.166, -5.606, 8.957], [-2.85, -4.986, 9.723], [-1.545, -1.443, 9.723], [-4.156, -8.528, 9.723], [-3.851, -6.629, 9.87], [-2.546, -3.086, 9.87], [1.61, -6.629, 9.87], [-4.604, -4.344, 10.432], [-0.445, -7.884, 10.447], [0.86, -4.333, 10.433], [-5.624, -5.976, 10.538], [-4.317, -2.437, 10.515], [-0.157, -5.976, 10.514], [-0.544, -1.813, 11.324], [-3.15, -8.898, 11.316], [-1.849, -5.366, 11.317], [-5.265, -6.095, 12.544], [-3.962, -2.611, 12.487], [0.225, -6.071, 12.48], [-0.22, -1.938, 13.251], [-2.796, -9.006, 13.23], [-1.527, -5.506, 13.227], [-6.706, -3.537, 13.343], [-2.643, -7.082, 13.304], [-1.264, -3.587, 13.33], [-3.207, -4.859, 14.322], [-1.944, -1.298, 14.052], [-4.524, -8.386, 14.325], [-4.352, -6.449, 14.196], [-2.986, -2.919, 14.093], [1.156, -6.48, 14.073], [0.699, -2.289, 14.907], [-1.783, -9.324, 14.786], [-0.534, -5.927, 14.769], [-9.131, -6.206, 16.724], [-8.141, -3.522, 16.749], [-7.668, -9.627, 16.713], [-6.702, -6.958, 16.662], [-5.724, -4.334, 16.682], [-11.496, -5.216, 16.702], [-4.375, -8.096, 16.461], [-10.154, -8.971, 16.475], [-10.797, -7.07, 18.509], [-9.834, -4.376, 18.526], [-9.376, -10.556, 18.46], [-8.365, -7.893, 18.51], [-7.407, -5.26, 18.55], [-6.424, -2.602, 18.512], [-5.957, -8.752, 18.509], [-4.975, -6.135, 18.476], [-9.102, -6.138, 20.38], [-8.123, -3.481, 20.38], [-7.676, -9.681, 20.38], [-6.698, -7.024, 20.38], [-5.719, -4.367, 20.38], [-11.506, -5.252, 20.38], [-4.294, -7.91, 20.38], [-10.081, -8.795, 20.38], [-10.793, -7.024, 22.274], [-9.814, -4.367, 22.274], [-9.368, -10.567, 22.274], [-8.389, -7.91, 22.274], [-7.41, -5.252, 22.274], [-6.431, -2.595, 22.274], [-5.985, -8.795, 22.274], [-5.006, -6.138, 22.274]]}, "structure_relaxed_by_DFT": {"cell_angstrom": [[-6.766, -3.543, 0.0], [2.85, -7.086, 0.0], [0.0, 0.0, 27.774]], "elements": ["O", "O", "O", "Ti", "Ti", "Ti", "O", "O", "O", "O", "O", "O", "Ti", "Ti", "Ti", "O", "O", "O", "O", "O", "O", "Ti", "Ti", "Ti", "O", "O", "O", "O", "O", "O", "Ti", "Ti", "Ti", "O", "O", "O", "O", "O", "O", "Ti", "Ti", "Ti", "O", "O", "O", "O", "O", "O", "Ti", "Ti", "Ti", "O", "O", "O", "Rh", "Rh", "Rh", "Rh", "Rh", "Rh", "Rh", "Rh", "Rh", "Rh", "Rh", "Rh", "Rh", "Rh", "Rh", "Rh", "Rh", "Rh", "Rh", "Rh", "Rh", "Rh", "Rh", "Rh", "Rh", "Rh", "Rh", "Rh", "Rh", "Rh", "Rh", "Rh"], "positions_angstrom": [[-2.607, -5.076, 5.5], [-1.302, -1.533, 5.5], [-3.912, -8.618, 5.5], [-4.117, -4.518, 6.312], [0.039, -8.061, 6.312], [1.344, -4.518, 6.312], [-5.259, -6.11, 6.119], [-3.954, -2.567, 6.119], [0.202, -6.11, 6.119], [-5.957, -3.84, 6.902], [-1.802, -7.383, 6.902], [-0.496, -3.84, 6.902], [-0.19, -1.941, 6.95], [-2.801, -9.027, 6.95], [-1.495, -5.484, 6.95], [-3.273, -4.829, 7.853], [-1.968, -1.286, 7.853], [-4.579, -8.372, 7.853], [0.14, -2.063, 8.957], [-2.471, -9.149, 8.957], [-1.166, -5.606, 8.957], [-2.85, -4.986, 9.723], [-1.545, -1.443, 9.723], [-4.156, -8.528, 9.723], [-3.851, -6.629, 9.87], [-2.546, -3.086, 9.87], [1.61, -6.629, 9.87], [-4.608, -4.343, 10.43], [-0.445, -7.883, 10.434], [0.856, -4.333, 10.426], [-5.614, -5.979, 10.552], [-4.302, -2.44, 10.553], [-0.144, -5.98, 10.548], [-0.554, -1.81, 11.314], [-3.172, -8.883, 11.306], [-1.871, -5.357, 11.306], [-5.285, -6.1, 12.52], [-3.985, -2.578, 12.476], [0.193, -6.071, 12.469], [-0.267, -1.916, 13.234], [-2.815, -9.002, 13.208], [-1.524, -5.49, 13.203], [-6.734, -3.529, 13.324], [-2.629, -7.078, 13.331], [-1.296, -3.575, 13.328], [-3.247, -4.857, 14.31], [-1.967, -1.285, 14.043], [-4.538, -8.367, 14.314], [-4.364, -6.438, 14.137], [-2.982, -2.913, 14.153], [1.173, -6.473, 14.134], [0.692, -2.276, 14.877], [-1.849, -9.414, 14.764], [-0.522, -5.837, 14.75], [-9.112, -6.191, 16.661], [-8.108, -3.475, 16.67], [-7.676, -9.716, 16.662], [-6.726, -7.032, 16.596], [-5.752, -4.381, 16.606], [-11.497, -5.257, 16.656], [-4.302, -7.948, 16.443], [-10.076, -8.781, 16.434], [-10.8, -7.105, 18.453], [-9.823, -4.388, 18.46], [-9.371, -10.588, 18.403], [-8.374, -7.931, 18.453], [-7.401, -5.278, 18.476], [-6.419, -2.623, 18.459], [-5.954, -8.766, 18.453], [-4.989, -6.166, 18.419], [-9.094, -6.163, 20.325], [-8.115, -3.506, 20.325], [-7.669, -9.706, 20.325], [-6.69, -7.048, 20.325], [-5.711, -4.391, 20.325], [-11.498, -5.277, 20.325], [-4.286, -7.934, 20.325], [-10.073, -8.82, 20.325], [-10.786, -7.048, 22.219], [-9.807, -4.391, 22.219], [-9.36, -10.591, 22.219], [-8.382, -7.934, 22.219], [-7.402, -5.277, 22.219], [-6.424, -2.62, 22.219], [-5.977, -8.82, 22.219], [-4.998, -6.163, 22.219]]}, "run_times": ["search of a film's placings with PET-MAD (86 atoms): 86 s on 16 vCPUs (AMD EPYC).", "r²SCAN+rVV10 relaxation of a slab, 5 runs (32 to 86 atoms): 43 to 535 s each on 16 vCPUs (AMD EPYC, Intel Xeon).", "r²SCAN+rVV10 levels of a slab (86 atoms): 161 s on 16 vCPUs (Intel Xeon)."]}